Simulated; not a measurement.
{"material": "amorphous SiO₂/largely crystalline HfO₂ with an oxide layer of 75% Tb and 25% Ti", "family": "dipole layers between amorphous silica and largely crystalline hafnia", "design": {"dopant": "Ti", "codopant": "Tb", "share": 75}, "added_cations_1e14_per_cm2": {"Tb": 5.44, "Ti": 1.81}, "method": "Learned potentials made this structure. NEP89 quenched the two films, and PET-MAD relaxed them, and then, with every mass set to 25 u, melted the middle of the stack at 5000 K, held it at 3200 K for 4.5 ps, cooled it to 1400 K in 9 ps and then to 100 K, and relaxed it. r²SCAN in our DFT code at 500 eV (PAW, Γ point, dipole correction) then relaxed it for up to 12 steps, towards 0.12 eV/Å. Atoms tagged 0 stayed where the potentials put them, and those tagged 2 moved as one body. The undoped stacks' and crystalline oxides' values were calculated beforehand in our DFT code, with the same PAW files. A threshold shift is the vacuum step of a blank, which is the same stack with a layer of HfO₂, less this stack's. The learned potential is poor for open 4f shells, so it melted Y in place of Tb, and only the DFT relaxation tells the two apart. There Tb is trivalent, with its 4f electrons held in the core, so their levels are left out of the gap.", "check_against_measurements": "This method missed its check: for six elements, differences between mean shifts were 0.32 V off, where 0.25 was allowed and predicting no change gives 0.44. That supports a large change's direction, and not its size. The other quantities are unchecked. No measured shift was compared for Tb. Measured with Ti alone, in other stacks: about +0.25 V for 1 nm of its oxide (Maeng et al., Applied Physics Letters 96, 082905, 2010).", "limits": "There is no silicon channel, gate metal or fixed charge, and the layer was put at the interface by hand. The potentials have no explicit long-range electrostatics. PET-MAD's energies favour large dipoles more than r²SCAN's do, so it probably exaggerates differences between layers. The slab's free faces can set its gap. The melt's height is fixed by an assumed volume for each oxide, which the added thickness mostly repeats.", "note": "This is one small glass. Its step scatters from glass to glass by 0.6 to 1.2 V, depending on the layer, so only the mean of many is a prediction. A state's shares are as our DFT code divides it among the atoms, and another division would give other shares.", "caution": "Some of these results are doubtful; see the notes after them.", "zero_of_the_shifts": "The blank only adds HfO₂ to HfO₂, which should shift nothing, yet its vacuum step lies 0.26 ± 0.05 V from that of the stack with no layer, for an unknown cause. So the zero of these shifts is unsure by about that much, and those from the blank were mostly more negative than the measured ones. This layer's mean shift is negative from the blank and positive from the stack with no layer, so the calculation doesn't show which way it moves a threshold.", "threshold_shift_of_all_cells_V": {"mean": -0.257, "standard_error": 0.068, "cells": 128, "mean_from_the_stack_with_no_layer": 0.008}, "r2SCAN": {"vacuum_step_hafnia_less_silica_eV": -1.693, "slab_gap_eV": 3.341, "highest_filled_state_shares": {"O": 0.96, "Si": 0.01, "Hf": 0.02, "Tb": 0.02, "Ti": 0.0}, "lowest_empty_state_shares": {"O": 0.22, "Si": 0.0, "Hf": 0.05, "Tb": 0.01, "Ti": 0.73}, "threshold_shift_V": 0.193, "largest_force_left_eV_per_angstrom": 0.135, "dopants": {"Tb": {"effective_coordination_number": 5.06, "oxygen_bond_angstrom": 2.268, "share_of_its_oxygens_on_Si": 0.48, "share_of_its_oxygens_on_Hf": 0.48}, "Ti": {"effective_coordination_number": 4.41, "oxygen_bond_angstrom": 1.899, "share_of_its_oxygens_on_Si": 0.0, "share_of_its_oxygens_on_Hf": 0.89}}, "Si_O_Si_bridges": 42, "oxygens_on_one_Si": 12, "O_O_bonds": 0}, "structure_from_the_learned_potentials": {"cell_angstrom": [10.5, 10.5, 29.0], "elements": "O Si O O O O Si O O O Si O O O Si O O Si O Si O Si O O O Si O Si Si O Si Si O O O O Si O O O O O Si O O O O O Si Si Si Si O O O O O O O O Si O O Si Si Si O O Si O Si O O Hf O Hf Hf Hf Hf O Hf O Hf Hf O O Hf O Hf O Hf O Hf O O Hf O O O Hf O Hf O O O O O O O O O O Hf O O O O O O O O O O O Hf Hf Hf O Hf O O Hf O O O O Hf O Hf O Hf O O O O Tb O Ti O Tb Tb O O Tb O Tb O O Ti O O O O Tb O", "tags": "010100001001101001000101011101000010001111011110110101011011111010010011112211221221121212112222111112212221122121222111122212211112121112222121111111111111111111111", "positions_angstrom": [[2.121, 7.28, 5.153], [6.296, 9.158, 9.81], [10.264, 1.556, 7.888], [3.998, 6.857, 16.585], [2.691, 8.242, 7.642], [8.355, 8.876, 6.708], [4.831, 10.38, 6.037], [0.05, 10.174, 5.927], [8.191, 2.194, 9.904], [6.27, 8.581, 8.276], [0.687, 0.964, 6.664], [4.78, 9.205, 10.456], [1.162, 2.665, 10.051], [10.127, 7.461, 5.524], [2.416, 8.597, 13.007], [0.096, 8.623, 7.94], [5.405, 4.219, 6.303], [4.86, 5.102, 10.045], [1.073, 3.748, 7.493], [0.381, 2.865, 8.647], [3.674, 9.359, 5.458], [8.758, 3.652, 10.188], [3.021, 3.514, 5.63], [4.242, 3.27, 13.077], [0.8, 4.905, 5.169], [4.119, 6.219, 18.03], [8.219, 6.446, 12.286], [4.931, 2.568, 11.814], [0.868, 6.426, 5.737], [4.76, 3.499, 10.464], [1.425, 3.586, 5.918], [3.498, 0.993, 8.259], [4.831, 1.484, 5.563], [4.603, 10.494, 7.629], [6.816, 0.173, 9.981], [6.742, 6.724, 6.546], [9.913, 8.779, 6.478], [4.023, 2.496, 7.862], [3.219, 0.739, 9.785], [1.337, 7.21, 9.837], [6.28, 7.915, 13.176], [7.619, 4.738, 10.366], [6.857, 8.356, 6.79], [3.388, 5.743, 10.094], [3.61, 8.93, 14.04], [6.462, 2.043, 11.852], [5.665, 5.826, 11.277], [1.055, 6.288, 7.356], [2.147, 6.294, 10.921], [7.135, 5.326, 11.802], [1.317, 7.613, 8.246], [7.611, 7.997, 12.324], [0.813, 2.128, 5.515], [8.85, 8.709, 13.068], [2.126, 0.716, 7.407], [4.273, 0.994, 12.026], [8.675, 0.687, 12.035], [6.137, 9.443, 5.794], [9.667, 3.659, 11.54], [2.533, 7.103, 12.279], [3.742, 10.325, 10.998], [9.71, 3.963, 8.953], [1.448, 4.925, 11.551], [5.452, 5.758, 6.916], [7.572, 1.19, 11.006], [3.242, 7.932, 6.125], [4.287, 6.706, 6.31], [7.088, 4.287, 13.01], [4.372, 2.923, 6.318], [5.309, 5.519, 8.523], [0.759, 3.408, 11.464], [7.301, 8.309, 10.75], [0.579, 7.627, 16.298], [7.128, 3.704, 14.875], [2.509, 3.431, 21.826], [4.26, 4.846, 22.312], [9.479, 4.126, 19.557], [9.468, 0.357, 19.383], [4.259, 10.093, 22.325], [6.014, 5.958, 22.031], [6.083, 3.828, 19.474], [9.508, 3.428, 21.83], [0.759, 4.843, 22.312], [2.336, 8.669, 19.698], [0.877, 7.386, 19.707], [2.509, 0.706, 22.029], [9.406, 7.701, 19.688], [4.258, 8.719, 23.797], [7.451, 9.758, 16.541], [7.756, 3.47, 23.784], [6.0, 8.668, 19.679], [0.692, 10.062, 20.228], [9.51, 2.177, 23.414], [2.509, 8.68, 21.842], [4.256, 3.474, 23.782], [0.76, 10.091, 22.325], [5.338, 2.095, 18.97], [7.352, 7.332, 19.191], [6.397, 5.354, 15.667], [7.587, 5.967, 17.238], [2.279, 9.672, 17.979], [7.761, 4.843, 22.315], [0.759, 6.278, 23.842], [5.78, 9.802, 18.054], [4.26, 1.034, 23.842], [6.007, 3.433, 21.828], [6.007, 8.681, 21.842], [9.064, 5.695, 15.905], [7.698, 4.746, 20.282], [0.76, 1.033, 23.844], [0.762, 3.472, 23.782], [9.257, 9.731, 15.554], [2.51, 7.424, 23.421], [8.988, 2.224, 19.563], [7.765, 6.277, 23.845], [9.509, 0.7, 22.034], [6.012, 0.706, 22.031], [10.42, 3.592, 17.788], [3.596, 1.081, 16.488], [4.137, 7.438, 19.211], [0.093, 1.011, 17.67], [9.511, 5.956, 22.027], [9.508, 8.677, 21.84], [4.26, 6.279, 23.841], [0.515, 9.515, 16.737], [7.758, 10.091, 22.327], [6.01, 2.181, 23.412], [0.819, 4.556, 20.228], [2.545, 3.763, 19.629], [4.293, 4.464, 20.246], [9.42, 6.006, 18.557], [2.51, 2.182, 23.411], [4.156, 9.935, 20.14], [2.508, 5.958, 22.026], [8.781, 2.593, 15.502], [8.062, 0.815, 17.687], [4.191, 0.639, 18.375], [7.76, 1.032, 23.847], [9.511, 7.424, 23.421], [0.76, 8.719, 23.797], [6.011, 7.426, 23.423], [7.825, 9.796, 20.193], [7.755, 8.718, 23.798], [1.012, 5.61, 14.547], [6.015, 9.895, 15.247], [2.35, 4.112, 13.872], [7.704, 3.804, 17.859], [8.974, 2.398, 17.257], [1.222, 0.496, 15.448], [4.55, 0.756, 14.51], [5.327, 7.68, 15.039], [5.554, 5.388, 18.231], [1.903, 3.3, 15.883], [9.972, 7.125, 14.37], [7.138, 7.797, 16.504], [9.989, 0.045, 13.589], [2.539, 2.045, 18.645], [2.496, 9.642, 11.736], [1.79, 1.74, 16.725], [2.779, 5.227, 18.221], [0.923, 8.776, 13.604], [1.245, 2.62, 12.762], [5.907, 2.275, 15.069], [0.715, 5.422, 16.735], [9.532, 9.047, 18.226]]}, "structure_after_r2SCAN": {"cell_angstrom": [10.5, 10.5, 29.0], "elements": "O Si O O O O Si O O O Si O O O Si O O Si O Si O Si O O O Si O Si Si O Si Si O O O O Si O O O O O Si O O O O O Si Si Si Si O O O O O O O O Si O O Si Si Si O O Si O Si O O Hf O Hf Hf Hf Hf O Hf O Hf Hf O O Hf O Hf O Hf O Hf O O Hf O O O Hf O Hf O O O O O O O O O O Hf O O O O O O O O O O O Hf Hf Hf O Hf O O Hf O O O O Hf O Hf O Hf O O O O Tb O Ti O Tb Tb O O Tb O Tb O O Ti O O O O Tb O", "tags": "010100001001101001000101011101000010001111011110110101011011111010010011112211221221121212112222111112212221122121222111122212211112121112222121111111111111111111111", "positions_angstrom": [[2.121, 7.28, 5.153], [6.256, 9.27, 9.751], [10.264, 1.556, 7.888], [3.668, 7.134, 16.418], [2.691, 8.242, 7.642], [8.355, 8.876, 6.708], [4.831, 10.38, 6.037], [0.05, 10.174, 5.927], [7.715, 2.593, 9.888], [6.27, 8.581, 8.276], [0.687, 0.964, 6.664], [4.754, 9.304, 10.418], [1.14, 2.673, 10.058], [10.127, 7.461, 5.524], [2.222, 8.653, 12.924], [0.096, 8.623, 7.94], [5.405, 4.219, 6.303], [4.813, 5.126, 10.023], [1.073, 3.748, 7.493], [0.381, 2.865, 8.647], [3.674, 9.359, 5.458], [8.674, 3.836, 10.14], [3.021, 3.514, 5.63], [4.132, 3.296, 13.063], [0.8, 4.905, 5.169], [3.804, 6.5, 17.858], [7.996, 6.693, 12.469], [4.82, 2.591, 11.79], [0.868, 6.426, 5.737], [4.743, 3.525, 10.449], [1.425, 3.586, 5.918], [3.498, 0.993, 8.259], [4.831, 1.484, 5.563], [4.603, 10.494, 7.629], [6.753, 0.305, 9.846], [6.742, 6.724, 6.546], [9.913, 8.779, 6.478], [4.023, 2.496, 7.862], [3.164, 0.782, 9.768], [1.293, 7.223, 9.832], [5.94, 8.198, 12.972], [7.852, 5.186, 10.355], [6.857, 8.356, 6.79], [3.336, 5.745, 10.102], [3.324, 9.041, 14.008], [6.308, 1.952, 11.945], [5.629, 5.864, 11.225], [1.055, 6.288, 7.356], [2.084, 6.306, 10.912], [7.118, 5.501, 11.771], [1.317, 7.613, 8.246], [7.367, 8.244, 12.306], [0.813, 2.128, 5.515], [8.53, 9.024, 13.081], [2.126, 0.716, 7.407], [4.083, 1.058, 12.009], [8.706, 0.9, 11.719], [6.137, 9.443, 5.794], [9.588, 3.647, 11.473], [2.416, 7.104, 12.291], [3.66, 10.354, 10.978], [9.675, 3.929, 8.91], [1.36, 4.941, 11.513], [5.452, 5.758, 6.916], [7.433, 1.358, 10.895], [3.242, 7.932, 6.125], [4.287, 6.706, 6.31], [7.078, 4.346, 12.873], [4.372, 2.923, 6.318], [5.309, 5.519, 8.523], [0.675, 3.417, 11.441], [7.269, 8.441, 10.696], [0.186, 7.868, 16.152], [7.068, 4.098, 14.832], [2.187, 3.72, 21.641], [3.937, 5.134, 22.127], [9.174, 4.43, 19.387], [9.156, 0.656, 19.223], [3.936, 10.381, 22.14], [5.691, 6.246, 21.847], [5.775, 4.11, 19.28], [9.186, 3.716, 21.645], [0.436, 5.131, 22.127], [2.031, 8.958, 19.518], [0.575, 7.678, 19.494], [2.186, 0.994, 21.844], [9.103, 7.994, 19.504], [3.936, 9.007, 23.612], [7.253, 10.061, 16.366], [7.433, 3.758, 23.6], [5.703, 8.955, 19.498], [0.386, 10.34, 20.051], [9.188, 2.465, 23.229], [2.186, 8.968, 21.657], [3.933, 3.762, 23.598], [0.438, 10.379, 22.14], [5.125, 2.339, 18.808], [7.044, 7.615, 19.017], [6.117, 5.74, 15.454], [7.275, 6.268, 17.092], [1.985, 9.946, 17.804], [7.439, 5.132, 22.13], [0.436, 6.566, 23.658], [5.51, 10.06, 17.864], [3.937, 1.323, 23.657], [5.684, 3.721, 21.643], [5.684, 8.969, 21.657], [8.711, 5.786, 15.717], [7.371, 5.033, 20.093], [0.437, 1.322, 23.659], [0.44, 3.76, 23.598], [9.045, 10.11, 15.409], [2.187, 7.713, 23.236], [8.706, 2.523, 19.398], [7.442, 6.565, 23.661], [9.186, 0.988, 21.849], [5.689, 0.994, 21.847], [10.16, 3.871, 17.681], [3.374, 1.354, 16.346], [3.826, 7.71, 19.04], [-0.158, 1.283, 17.533], [9.188, 6.244, 21.843], [9.185, 8.965, 21.656], [3.937, 6.567, 23.656], [0.232, 9.766, 16.59], [7.435, 10.379, 22.142], [5.687, 2.47, 23.228], [0.511, 4.864, 20.059], [2.22, 4.038, 19.452], [3.975, 4.722, 20.056], [9.111, 6.3, 18.367], [2.188, 2.47, 23.226], [3.858, 10.216, 19.963], [2.186, 6.246, 21.842], [8.685, 2.871, 15.364], [7.808, 1.104, 17.549], [3.949, 0.922, 18.217], [7.437, 1.32, 23.662], [9.188, 7.712, 23.236], [0.437, 9.007, 23.612], [5.689, 7.715, 23.238], [7.5, 10.087, 20.018], [7.432, 9.006, 23.614], [0.743, 5.796, 14.423], [5.848, 10.198, 15.057], [2.18, 4.338, 13.8], [7.422, 4.098, 17.652], [8.738, 2.673, 17.104], [0.999, 0.711, 15.302], [4.479, 1.228, 14.44], [5.093, 7.976, 14.921], [5.246, 5.67, 18.037], [1.667, 3.532, 15.783], [9.662, 7.305, 14.219], [6.992, 8.099, 16.333], [9.885, 0.263, 13.404], [2.298, 2.308, 18.504], [2.394, 9.605, 11.596], [1.542, 1.952, 16.581], [2.478, 5.497, 18.052], [0.681, 8.871, 13.382], [1.137, 2.694, 12.784], [5.858, 2.663, 15.168], [0.459, 5.673, 16.598], [9.216, 9.344, 18.058]]}, "notes_on_the_results": {"known_limit": "Where our DFT code holds a lanthanide's 4f shell in the core, it uses pslibrary's PAW files with an added f projector. That projector was set by agreement with VASP, so a repeat in VASP isn't wholly independent. "}, "run_times": ["melt and quench of 2 cells with the learned potential PET-MAD, 64 runs (165 atoms): 2,053 to 5,616 s each on 4 vCPUs (AMD EPYC, Intel Xeon).", "r²SCAN relaxation in our DFT code, 128 runs (165 atoms): 130 to 933 s each on 16 vCPUs (AMD EPYC, Intel Xeon).", "HSE06 single point in our DFT code, 4 runs (165 atoms): 661 to 766 s each on 16 vCPUs (AMD EPYC)."]}